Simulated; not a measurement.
{"formula": "CrPO4", "space_group": "Pnma", "property": "relaxed structure and formation energy", "method": {"name": "r²SCAN+U (U = 1 eV on Cr)", "program": "dft", "known_error": "On oxides and halides with a U in our tests, it missed measured formation enthalpies by 0.03 eV per atom and volumes by 1% on average. Its competing phases and elements may have used any of our builds. Put on one zero, their energies agreed within 0.13 meV per atom in nine of ten, but about one magnetic run in fifty ended in another state."}, "notes": ["A learned potential took the relaxation's first steps, and DFT finished it. No distortion of lower symmetry was looked for, except any that an order of spins or orbitals brings, so the crystal may be unstable against one.", "The hull is built from a list of measured and predicted phases of these elements, in the same method. Most of those were relaxed by a learned potential and then loosely by DFT, which in a few left the potential's cell as it was.", "The energies of the metals with a U, and of O₂, F₂ and Cl₂, each have a shift that is fitted to measured formation enthalpies.", "A label such as O1 counts that element's sites, in the structure's order.", "The formation energy is relative to Cr's fitted energy, black P (measured enthalpies usually start from red P or else from white P, which lies higher) and O₂'s fitted energy.", "The relaxed crystal is itself among the listed phases, one from the Materials Project.", "In our tests on oxides, the gap in r²SCAN with a U missed measured ones by 0.5 eV on average, and was about as often too wide as too narrow.", "r²SCAN+U can choose the wrong magnetic order, or give one to a crystal that really has none."], "caution": "Some of these results are doubtful; see the notes after them.", "structure": {"cell": {"a": 9.739, "b": 5.619, "c": 4.694}, "sites": [["Cr", "4c", 0.2307, 0.25, 0.0521], ["P", "4c", 0.4127, 0.25, 0.6146], ["O", "4c", 0.0642, 0.25, 0.8202], ["O", "4c", 0.3884, 0.25, 0.2975], ["O", "8d", 0.1646, 0.5388, 0.2685]], "relaxed_in": "r²SCAN+U (U = 1 eV on Cr)", "before_relaxation": {"source": "a calculated one from the Alexandria database", "space_group": "Pnma", "cell": {"a": 9.895, "b": 5.728, "c": 4.783}, "sites": [["Cr", "4c", 0.2295, 0.25, 0.0496], ["P", "4c", 0.4109, 0.25, 0.61], ["O", "4c", 0.0611, 0.25, 0.8241], ["O", "4c", 0.387, 0.25, 0.2961], ["O", "8d", 0.1655, 0.5411, 0.2636]]}}, "values": {"formation_energy_eV_per_atom": -2.442, "energy_above_hull_meV_per_atom": 28, "band_gap_eV": 2.5, "gap_is_direct": false, "least_direct_gap_eV": 2.55, "density_g_per_cm3": 3.8, "volume_Å3_per_atom": 10.7, "magnetic_order": "ferromagnetic", "kind_of_order_is_decided_in_this_method": false, "net_moment_μB_per_formula_unit": 3.0, "dimensions_of_bonding": 3, "is_polar": false, "nearest_neighbours_Å": {"P–O": 1.51, "Cr–O": 1.92}, "neighbours": {"Cr": "6 O at 1.92 to 2.05 Å [CrO₆ octahedron, angles 71 to 107°]", "P": "4 O (2 at 1.51 and 2 at 1.58 Å)", "O1": "1 P at 1.51 Å and 1 Cr at 1.95 Å (P–O–Cr 134°)", "O2": "1 P at 1.51 Å and 1 Cr at 1.92 Å (P–O–Cr 136°)", "O3": "1 P at 1.58 Å and 2 Cr at 2.02 and 2.05 Å"}, "shortest_distances_of_other_pairs_Å": {"Cr–Cr": 3.68}, "lowest_mixture_of_other_formulas": [{"formula": "Cr2P4O13", "space_group": "P2_1/c", "share_of_atoms": 0.792, "formation_energy_eV_per_atom": -2.445, "structure_is_from": "the Materials Project"}, {"formula": "Cr2O3", "space_group": "R-3c", "share_of_atoms": 0.208, "formation_energy_eV_per_atom": -2.375, "structure_is_from": "the Materials Project"}], "energy_above_that_mixture_meV_per_atom": -12}, "measured": ["Measured on CrPO4 (Imma): volume 11.74 Å³/atom (diffraction)."], "notes_on_the_results": {"notes": ["Another state ties with parallel spins, which are shown by convention.", "The lowest orders that were compared lie within 1 meV per magnetic atom of each other, so in this method the crystal would order only below about 10 K, if at all, unless other pairs of spins couple more strongly.", "Through its 6 O, Cr shares an edge with 1 P, and corners with 4 Cr (Cr–O–Cr 129°) and 4 P. Through its 4 O, P shares an edge with 1 Cr, and corners with 4 Cr.", "The crystal lies 28 meV per atom above another structure of this formula, a measured one (COD 1544344) in space group Imma. That structure has a formation energy of −2.470 eV per atom and 11.9 Å³ per atom, and is listed with 36 atoms in its primitive cell. On its own mesh of k-points, that structure's gap is 3.2 eV in r²SCAN+U (a full calculation may find another magnetic order, and a gap that differs by about 1 eV).", "The magnetic order is undecided, since the lowest states are too close to rank with confidence.", "The gap depends on the order: in r²SCAN+U and on the same k-points, another state, with opposed spins and no net moment, has a gap that is 0.15 eV wider.", "Occupations of the d shells' natural orbitals, out of 1 for each spin, with U = 1 eV on Cr: Cr, majority 0.98 × 3, 0.29, 0.27 and minority 0.23, 0.20, 0.09, 0.08, 0.07.", "The band gap is indirect, from the zone-boundary point k = (0, 0.5, 0) to a point near k = (0, 0.2, 0). Both edges of the gap belong to the majority spin. The least direct gap within one spin lies at a point near k = (0.06, 0.23, 0.02). Here k is in the reciprocal axes of the conventional cell."]}, "run_times": {"relaxation_and_ground_state": ["The learned potential PET-OMat, first guess at the structure, which DFT may not use (24 atoms): 12 s on 4 vCPUs (Intel Xeon).", "r²SCAN+U single point, 13 runs (24 atoms): from 9 s (24 k-points, light settings) to 19 s (24 k-points, spin-polarised, light settings) on 4 vCPUs (AMD EPYC), summing to 3.2 min.", "r²SCAN+U single point, 12 runs (spin-polarised): from 6 s (48 atoms, 16 k-points, light settings) to 53 s (48 atoms, 72 k-points) on 16 vCPUs, summing to 3.2 min.", "r²SCAN+U relaxation (24 atoms, 36 k-points, spin-polarised, 7 steps): 15 s on 16 vCPUs (AMD EPYC).", "r²SCAN+U single point with band energies, 3 runs (24 atoms, 144 k-points, spin-polarised): from 20 s (bands at 33 k-points) to 25 s (bands at 80 k-points) on 16 vCPUs, summing to 69 s.", "Together these used 87 vCPU-minutes."]}}